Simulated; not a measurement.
{"formula": "PtSi3As2", "space_group": "P1", "property": "Seebeck coefficient against doping and temperature", "of": {"carriers": "holes"}, "method": {"name": "Boltzmann equation at a constant relaxation time, on r²SCAN's bands with spin–orbit coupling", "program": "The DFT code and BoltzTraP2 26.3.1", "known_error": "In our tests on 18 doped crystals with gaps under 1 eV in r²SCAN, it missed 76 measured coefficients by 24 μV/K in the median, and nine in ten by under 100. Our checks add no k-points between the lines that a note describes, so a value can occasionally be off by several times what they show, above all where many bands cross near an edge, as in a supercell."}, "notes": ["The undoped values hang on the gap, and the coefficient above all on the assumption that electrons and holes have the same relaxation time. At 300 K they hold only for a perfect crystal, since a real one's defects can outnumber so few carriers.", "Each mass is that of one parabolic band with as many holes and the same conductivity or Seebeck coefficient. Those are of the holes alone, and count the undoped crystal's own among them.", "The values without an axis are for grains of all orientations side by side. In so low a symmetry the axes are the conductivity's principal ones, which are found anew at each doping and temperature.", "While one sign of carrier conducts, the coefficient depends on how the relaxation time changes with energy, and not on its length. The second set of values has scattering in proportion to the density of states, which in doped crystals missed measurements by more, nearly always falling short, and sometimes had the wrong sign.", "The highest power factor is sought among the dopings of 10¹⁷ to 10²¹ per cm³ that give the coefficient the carriers' own sign, and leave the Fermi level within 0.5 eV of the gap.", "Doping only moves the Fermi level in the static crystal's bands, which is crude at 10²¹ per cm³. Phonon drag and polarons are left out, and whether the crystal can be so doped or so heated isn't calculated."], "caution": "Some of these results are doubtful; see the notes after them.", "values": {"net_doping_per_cm3": [1e+18, 1e+19, 1e+20, 1e+21], "seebeck_coefficient_microvolt_per_K": {"300 K": [489, 299, 144, 45], "600 K": [452, 417, 233, 89], "900 K": [-72, 281, 288, 123]}, "seebeck_coefficient_with_scattering_by_density_of_states_microvolt_per_K": {"300 K": [371, 187, 66, 14], "600 K": [139, 305, 139, 33], "900 K": [-227, 27, 190, 60]}, "seebeck_coefficient_by_axis_microvolt_per_K": {"best conducting": {"300 K": [486, 296, 141, 42], "600 K": [555, 413, 228, 81], "900 K": [-111, 412, 281, 112]}, "second": {"300 K": [490, 301, 147, 49], "600 K": [223, 421, 242, 104], "900 K": [100, 103, 301, 145]}, "third": {"300 K": [503, 312, 153, 54], "600 K": [377, 430, 247, 101], "900 K": [-229, 121, 298, 137]}}, "conductivity_over_relaxation_time_1e18_per_ohm_m_s": {"300 K": [0.074, 0.73, 6.5, 43], "600 K": [0.072, 0.58, 5.5, 40], "900 K": [0.52, 0.66, 4.6, 36]}, "conductivity_over_relaxation_time_by_axis_1e18_per_ohm_m_s": {"best conducting": {"300 K": [0.15, 1.5, 14, 85], "600 K": [0.13, 1.2, 11, 77], "900 K": [0.67, 1.1, 9.0, 68]}, "second": {"300 K": [0.039, 0.39, 3.6, 25], "600 K": [0.05, 0.32, 3.1, 24], "900 K": [0.5, 0.5, 2.8, 23]}, "third": {"300 K": [0.027, 0.27, 2.5, 20], "600 K": [0.032, 0.24, 2.3, 19], "900 K": [0.38, 0.36, 2.1, 18]}}, "undoped_seebeck_coefficient_microvolt_per_K": {"300 K": -159, "600 K": -129, "900 K": -125}, "undoped_seebeck_coefficient_with_scattering_by_density_of_states_microvolt_per_K": {"300 K": -586, "600 K": -351, "900 K": -245}, "undoped_seebeck_coefficient_by_axis_microvolt_per_K": {"best conducting": {"300 K": -347, "600 K": -272, "900 K": -219}, "second": {"300 K": null, "600 K": 140, "900 K": null}, "third": {"300 K": 68, "600 K": -264, "900 K": -186}}, "undoped_conductivity_over_relaxation_time_1e18_per_ohm_m_s": {"300 K": 0.0001, "600 K": 0.048, "900 K": 0.53}, "undoped_conductivity_over_relaxation_time_by_axis_1e18_per_ohm_m_s": {"best conducting": {"300 K": 0.00015, "600 K": 0.068, "900 K": 0.71}, "second": {"300 K": 0.00012, "600 K": 0.049, "900 K": 0.49}, "third": {"300 K": 3.4e-05, "600 K": 0.026, "900 K": 0.4}}, "undoped_carriers_of_each_sign_per_cm3": {"300 K": 540000000000000.0, "600 K": 3e+17, "900 K": 3.9e+18}, "fermi_level_below_the_valence_band_top_eV": {"300 K": [-0.07, 0.0, 0.08, 0.24], "600 K": [-0.21, -0.1, 0.03, 0.23], "900 K": [-0.29, -0.21, -0.04, 0.2]}, "conductivity_mass_in_electron_masses": {"300 K": [0.38, 0.39, 0.43, 0.65], "600 K": [0.48, 0.48, 0.51, 0.71], "900 K": [0.59, 0.59, 0.61, 0.78]}, "seebeck_mass_in_electron_masses": {"300 K": [0.96, 1.0, 1.2, 1.5], "600 K": [1.3, 1.3, 1.4, 1.6], "900 K": [1.4, 1.4, 1.5, 1.6]}, "highest_power_factor_over_relaxation_time_1e10_W_per_m_K2_s": {"300 K": 14, "600 K": 37, "900 K": 58}, "doping_at_that_power_factor_per_cm3": {"300 K": 2e+20, "600 K": 4e+20, "900 K": 6e+20}, "seebeck_coefficient_at_that_power_factor_microvolt_per_K": {"300 K": 110, "600 K": 144, "900 K": 158}, "gap_of_these_bands_eV": 0.5}, "structure": {"cell": {"a": 4.981, "b": 5.672, "c": 8.334, "alpha": 91.86, "beta": 93.25, "gamma": 108.06}, "sites": [["Pt", "1a", 0, 0, 0], ["Pt", "1a", 0.1417, 0.277, 0.428], ["Si", "1a", 0.1945, 0.7468, 0.8361], ["Si", "1a", 0.3239, 0.0518, 0.2341], ["Si", "1a", 0.4845, 0.312, 0.6563], ["Si", "1a", 0.7251, 0.6182, 0.102], ["Si", "1a", 0.8125, 0.2491, 0.1872], ["Si", "1a", 0.8188, 0.9044, 0.5021], ["As", "1a", 0.3373, 0.4081, 0.9124], ["As", "1a", 0.4394, 0.6853, 0.3144], ["As", "1a", 0.6402, 0.9866, 0.7515], ["As", "1a", 0.9402, 0.5613, 0.5942]], "relaxed_in": "r²SCAN", "starting_structure": "a calculated one from the Alexandria database"}, "ground_state": {"method": "r²SCAN", "program": "dft", "energy_above_hull_meV_per_atom": 0, "magnetic_order": "none"}, "notes_on_the_results": {"notes": ["The undoped crystal's own electrons and holes change the coefficient by 10 μV/K or more up to 10¹⁸ per cm³ at 600 K and up to 10¹⁹ at 900 K, and the second set's often at heavier doping and lower temperature too. Those values, of which some even have their sign reversed, hang on the gap, and on giving electrons and holes the same relaxation time. r²SCAN usually makes a gap too narrow. HSE06 gives these bands a gap of 0.76 eV.", "The bands have a gap of 0.50 eV, against a gap of 0.51 eV without spin–orbit coupling.", "Within 0.3 eV of their top, the valence bands have maxima at a point near k = (0.39, −0.64, 0.21) (2 valleys, in one spin–orbit branch), at a point near k = (0.39, −0.62, 0.19) (2 valleys, in one spin–orbit branch, 0.03 eV lower), at a point near k = (0.37, 0.17, 0.4) (2 valleys, in one spin–orbit branch, 0.04 eV lower), at a point near k = (0.36, 0.13, 0.42) (2 valleys, in one spin–orbit branch, 0.10 eV lower) and further off at other points. Here k is in the reciprocal axes of the conventional cell. Valleys with a barrier of under 15 meV between them count as one. Where the coupling parts the spins, a valley that is named for a point may lie beside it. Where two bands cross, the interpolation can make the crossing look like a valley.", "The sums count the calculated bands' states within 1.2 eV of the band edges, with BoltzTraP2's limit on the Fermi function's argument (fd._FD_XMAX) set to 60. For the second set, our script finds the mean squared velocity at each energy in bins of 0.005 meV, on up to eight randomly shifted k-meshes.", "BoltzTraP2 interpolated the bands from 2,548 k-points that symmetry leaves distinct, and misses further points near the edges by about 1 meV. The crystal's lattice planes lie up to 8.3 Å apart, so each k-point near a band edge was put on a line of 16 across the zone, at right angles to those planes. As a check, the sums were repeated with lines of half as many, and with a Fourier series that is smoother from one line to the next, each time with other random shifts. That changes the given tables of Seebeck coefficients and conductivities by 4% or less, with a coefficient's size taken as at least 86 μV/K and at most 500. Any that it changes by over 5%, or doesn't give, is null, as is an axis's coefficient wherever its conductivity is. So is any mass or power factor that rests on one, or itself changes by over 10%, or whose best doping isn't settled.", "The remaining notes are on the crystal's structure and ground state.", "At its size, the gap in r²SCAN is typically 20 to 40% too narrow, by our tests, and can be under half the real one."]}, "run_times": {"this_property": ["r²SCAN+SOC single point with band energies, 4 runs (12 atoms, 90 k-points): from 53 s (bands at 98 k-points) to 91 s (bands at 269 k-points) on 16 vCPUs (AMD EPYC), summing to 4.4 min.", "r²SCAN+SOC single point with band energies, 8 runs (12 atoms, 90 k-points): from 83 s to 3.9 min (both of those: bands at 239 k-points) on 16 vCPUs (Intel Xeon), summing to 21 min.", "BoltzTraP2, band interpolation and Boltzmann transport, 3 runs (12 atoms, 14 bands): from 44 s (1,984 irreducible k-points) to 60 s (2,548 irreducible k-points) on 4 vCPUs (AMD EPYC), summing to 2.6 min.", "BoltzTraP2, band interpolation and search for valleys (12 atoms, 14 bands, 637 irreducible k-points): 8 s on 4 vCPUs (AMD EPYC).", "Together these used 7.0 vCPU-hours."]}}